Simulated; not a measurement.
{"formula": "Ba3Nb2O2(PO4)4", "space_group": "P-1", "property": "Seebeck coefficient against doping and temperature", "of": {"carriers": "holes"}, "method": {"name": "Boltzmann equation at a constant relaxation time, on r²SCAN's bands with spin–orbit coupling", "program": "The DFT code and BoltzTraP2 26.3.1", "known_error": "In our only tests with gaps over 1 eV in r²SCAN, on three oxides and TiCoSb, whose gaps reach 2.2 eV, it fell short of all 14 measured coefficients, typically by a third. Our checks add no k-points between the lines that a note describes, so a value can occasionally be off by several times what they show, above all where many bands cross near an edge, as in a supercell."}, "notes": ["Each mass is that of one parabolic band with as many holes and the same conductivity or Seebeck coefficient.", "The values without an axis are for grains of all orientations side by side. In so low a symmetry the axes are the conductivity's principal ones, which are found anew at each doping and temperature.", "While one sign of carrier conducts, the coefficient depends on how the relaxation time changes with energy, and not on its length. The second set of values has scattering in proportion to the density of states, which in doped crystals missed measurements by more, nearly always falling short, and sometimes had the wrong sign.", "The highest power factor is sought among the dopings of 10¹⁷ to 10²¹ per cm³ that give the coefficient the carriers' own sign, and leave the Fermi level within 0.5 eV of the gap.", "Doping only moves the Fermi level in the static crystal's bands, which is crude at 10²¹ per cm³. Phonon drag and polarons are left out, and whether the crystal can be so doped or so heated isn't calculated.", "The remaining notes are on the crystal's structure and ground state.", "In a wide-gap oxide of Ti, V, Nb, Ta, Mo or W, the gap in r²SCAN is typically 0 to 15% below the measured edge of absorption, by our tests."], "values": {"net_doping_per_cm3": [1e+18, 1e+19, 1e+20, 1e+21], "seebeck_coefficient_microvolt_per_K": {"300 K": [644, 446, 252, 78], "600 K": [718, 519, 322, 130], "900 K": [762, 563, 365, 172]}, "seebeck_coefficient_with_scattering_by_density_of_states_microvolt_per_K": {"300 K": [589, 392, 199, 41], "600 K": [674, 476, 279, 92], "900 K": [722, 523, 325, 131]}, "seebeck_coefficient_by_axis_microvolt_per_K": {"best conducting": {"300 K": [638, 440, 251, 82], "600 K": [723, 524, 326, 133], "900 K": [762, 564, 366, 170]}, "second": {"300 K": [652, 453, 252, 69], "600 K": [707, 509, 311, 118], "900 K": [751, 552, 354, 160]}, "third": {"300 K": [642, 444, 251, 93], "600 K": [736, 538, 341, 158], "900 K": [798, 600, 402, 215]}}, "conductivity_over_relaxation_time_1e18_per_ohm_m_s": {"300 K": [0.0071, 0.071, 0.68, 4.8], "600 K": [0.0045, 0.045, 0.44, 3.5], "900 K": [0.0031, 0.031, 0.3, 2.5]}, "conductivity_over_relaxation_time_by_axis_1e18_per_ohm_m_s": {"best conducting": {"300 K": [0.0099, 0.099, 0.95, 7.3], "600 K": [0.0064, 0.064, 0.63, 5.2], "900 K": [0.0044, 0.044, 0.44, 3.7]}, "second": {"300 K": [0.0094, 0.094, 0.91, 5.8], "600 K": [0.0057, 0.057, 0.55, 4.1], "900 K": [0.0037, 0.037, 0.36, 2.9]}, "third": {"300 K": [0.002, 0.02, 0.19, 1.3], "600 K": [0.0014, 0.014, 0.13, 1.1], "900 K": [0.0011, 0.011, 0.1, 0.93]}}, "fermi_level_below_the_valence_band_top_eV": {"300 K": [-0.14, -0.08, -0.01, 0.08], "600 K": [-0.33, -0.21, -0.09, 0.05], "900 K": [-0.55, -0.38, -0.2, 0.0]}, "conductivity_mass_in_electron_masses": {"300 K": [3.9, 4.0, 4.1, 5.8], "600 K": [6.3, 6.3, 6.4, 8.2], "900 K": [9.2, 9.2, 9.4, 11]}, "seebeck_mass_in_electron_masses": {"300 K": [3.2, 3.2, 3.2, 2.7], "600 K": [2.8, 2.8, 2.8, 2.5], "900 K": [2.7, 2.7, 2.6, 2.5]}, "highest_power_factor_over_relaxation_time_1e10_W_per_m_K2_s": {"300 K": 5.1, "600 K": 6.8, "900 K": 7.6}, "doping_at_that_power_factor_per_cm3": {"300 K": 3e+20, "600 K": 5e+20, "900 K": 8e+20}, "seebeck_coefficient_at_that_power_factor_microvolt_per_K": {"300 K": 175, "600 K": 189, "900 K": 190}, "gap_of_these_bands_eV": 3.71}, "structure": {"cell": {"a": 4.943, "b": 8.986, "c": 9.564, "alpha": 87.42, "beta": 79.97, "gamma": 78.92}, "sites": [["Ba", "1a", 0, 0, 0], ["Ba", "2i", 0.5056, 0.7706, 0.4067], ["Nb", "2i", 0.2339, 0.6162, 0.7714], ["P", "2i", 0.2034, 0.6306, 0.1396], ["P", "2i", 0.3188, 0.1232, 0.2793], ["O", "2i", 0.034, 0.7525, 0.2406], ["O", "2i", 0.0462, 0.1871, 0.2169], ["O", "2i", 0.0652, 0.4902, 0.1396], ["O", "2i", 0.249, 0.0676, 0.4304], ["O", "2i", 0.232, 0.5691, 0.5956], ["O", "2i", 0.2558, 0.6919, 0.9878], ["O", "2i", 0.4677, 0.2608, 0.2865], ["O", "2i", 0.4881, 0.5718, 0.1913], ["O", "2i", 0.4935, 0.0011, 0.1797]], "relaxed_in": "r²SCAN", "starting_structure": "a measured one from the Crystallography Open Database"}, "ground_state": {"method": "r²SCAN", "program": "dft", "energy_above_hull_meV_per_atom": 0, "magnetic_order": "none"}, "notes_on_the_results": {"notes": ["The bands have a gap of 3.71 eV, against a gap of 3.71 eV without spin–orbit coupling.", "Within 0.3 eV of their top, the valence bands have maxima at the zone-boundary point k = (0, 0.5, 0) (one valley) and at a point near k = (0.2, 0.23, −0.21) (2 valleys, 0.21 eV lower). Here k is in the reciprocal axes of the conventional cell. Valleys with a barrier of under 15 meV between them count as one. Where two bands cross, the interpolation can make the crossing look like a valley.", "The sums count the calculated bands' states within 1.2 eV of the band edges, with BoltzTraP2's limit on the Fermi function's argument (fd._FD_XMAX) set to 60. For the second set, our script finds the mean squared velocity at each energy in bins of 0.005 meV, on up to eight randomly shifted k-meshes.", "BoltzTraP2 interpolated the bands from 660 k-points that symmetry leaves distinct, and misses further points near the edges by about 1 meV. The crystal's lattice planes lie up to 9.4 Å apart, so each k-point near a band edge was put on a line of 16 across the zone, at right angles to those planes. As a check, the sums were repeated with lines of half as many, and with a Fourier series that is smoother from one line to the next, each time with other random shifts. That changes the given tables of Seebeck coefficients and conductivities by 1% or less, with a coefficient's size taken as at least 86 μV/K and at most 500."]}, "run_times": {"this_property": ["r²SCAN+SOC single point with band energies, 2 runs (27 atoms, 24 k-points): 49 s (bands at 50 k-points) and 61 s (bands at 70 k-points) on 16 vCPUs (AMD EPYC).", "r²SCAN+SOC single point with band energies, 3 runs (27 atoms, 24 k-points): from 4.2 min (bands at 192 k-points) to 7.3 min (bands at 193 k-points) on 16 vCPUs (Intel Xeon), summing to 17 min.", "BoltzTraP2, band interpolation and Boltzmann transport, 3 runs (27 atoms, 18 bands): from 21 s (332 irreducible k-points) to 32 s (660 irreducible k-points) on 4 vCPUs (AMD EPYC), summing to 77 s.", "BoltzTraP2, band interpolation and search for valleys (27 atoms, 18 bands, 88 irreducible k-points): 2 s on 4 vCPUs (AMD EPYC).", "Together these used 5.0 vCPU-hours."]}}